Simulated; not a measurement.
{"material": "amorphous Si₂N₂O", "defect": "Pb in place of Si", "method": "These results are calculated by density functional theory, in the hybrid HSE06 unless a key names another functional. The film is modelled by 6 periodic cells, with no surface, which were chosen from 32 for a low energy, a wide gap and few dangling bonds. First the learned potential PET-MAD-S 1.6 quenched 1 from the melt at about 60 K/ps, with springs to keep hot anions from pairing; learned NEP potentials quenched 5 from the melt at about 4 K/ps and a chosen density, with springs against gas molecules, and the learned PET-MAD-S 1.6 annealed those. r²SCAN then aged each by keeping whichever of over 100 local disturbances lowered it, and r²SCAN+rVV10 relaxed it to zero stress. Plain r²SCAN then relaxed its atoms once more. Each site is a random Si atom of a cell. The film only relaxes about the defect, and isn't melted or annealed with it, so an impurity that was there during growth may be bonded otherwise. Our plane-wave PAW DFT code relaxed each charge at fixed volume and spin, first in r²SCAN (500 eV) from distorted starts and from the neighbouring charges' structures, and then in HSE06 (450 eV) from the best of those, at the k-point (¼, ¼, ¼), with Γ too for the band edges. Spin–orbit coupling and zero-point motion are left out. Charged cells have Kumagai and Oba's correction, and vertical levels that of Gake et al., both in our own code, with the film's dielectric constants from perturbation theory in r²SCAN, at Γ in one to three of its cells.", "known_error": "In our tests, mostly on vacancies, H and main-group guests in oxides and nitrides, a site's thermodynamic level in HSE06 moved by 0.05 eV in VASP at the same structures (root mean square), by 0.2 in a cell four times as large, and by 0.2 with 60% more starts, which moved a mean of six sites by 0.1. Most hardly moved, and a few by 1 eV or more. Those starts moved HSE06's vertical levels by 0.4 eV, and formation energies in both HSE06 and r²SCAN by 0.2, apart from two sites in Si₃N₄. Where we compared them, HSE06's gaps of such cells lay from about 1.5 eV under measured ones (SiO₂ and AlN) to about 1 over (Nb₂O₅), so whether a level near an edge is in a real film's gap isn't settled.", "check_against_measurements": "We found no measured level of an identified defect in an amorphous nitride. In HSE06, eleven vertical levels in amorphous oxides were 0.9 eV from measured absorption, photoemission and detrapping energies (root mean square), which misses our bar of 0.6, though an absorption also has the attraction that these leave out. The error in a change was 1.2 eV, against 2.1 for predicting none. HSE06's thermodynamic levels in two silicate glasses failed against redox potentials in melts: under 80% of pairs were in order, and changes were worse than predicting none. A melt compensates each charge and these cells don't, and the errors follow the defect's charge, by about 1 eV for each unit.", "warnings": [], "definitions": "A level is the Fermi level at which two relaxed charges are equal in energy, whatever barrier lies between them. A vertical level keeps the atoms of its first charge, and has no attraction between electron and hole. Each method's edges are its own highest filled and lowest empty levels of the same cell with nothing added. They can be tail states, and they and the film's own traps can lie on the miscoordinated atoms that a fast quench leaves. U is the level at which a charge gains an electron less that at which it loses one. It is given only at sites where every carrier is on or beside the defect, and the spin on the Pb changes in both steps with no bond between anions made or broken, so its mean needn't be the difference of the mean levels. A carrier counts as spread if under about half of it lies in a sphere of 15 atoms' volume. So small a cell can't hold a shallow, hydrogen-like state. A state with no unpaired electron is spin-restricted. Each method has its own state of each charge, which is the lowest that it found, except that one with a spread carrier has to be 0.7 eV lower to count, and one with a carrier trapped elsewhere 0.5 eV. Charges that weren't tried can be lower, as the film itself can trap further carriers. A bond is any contact within 0.45 Å of the covalent radii's sum that no third atom bridges at over 80°. Formation energies have the Fermi level at the method's own valence edge, and exchange atoms with fcc Pb and Si. They leave out what the glass itself gained, where undoing the defect shows a gain. If the Pb held all the change, its formal valence would be the charge plus 4. An atom's spin or share is that in its Voronoi cell.", "charges_tried": ["+1", "0", "−1", "−2"], "site": "4 of 6", "place_angstrom": [8.69, 7.56, 1.66], "bonds_of_the_Si_that_was_there_in_r2scan": "O at 1.62, N at 1.73, N at 1.75, N at 1.80 Å", "the_host_cells_atoms_by_number_of_bonds_in_r2scan": {"N": {"2": 1, "3": 42, "4": 1}, "O": {"2": 21, "3": 1}, "Si": {"4": 43, "5": 1}}, "structure_before_relaxing_made_from_the_r2scan_host": {"lattice_angstrom": [[10.914, -0.054, 0.13], [-0.053, 10.966, 0.241], [0.13, 0.241, 10.804]], "positions_angstrom": {"N1": [7.07, 7.89, 7.65], "N2": [8.35, 8.56, 3.06], "N3": [9.15, 5.31, 3.82], "N4": [4.66, 2.95, 1.29], "N5": [0.16, 7.31, 9.92], "N6": [0.18, 7.77, 3.77], "N7": [9.4, 1.36, 2.13], "N8": [4.72, 7.59, 9.45], "N9": [7.15, 4.11, 5.3], "N10": [1.96, 6.48, 0.44], "N11": [10.13, 6.5, 1.86], "N12": [2.48, 6.41, 8.42], "N13": [0.32, 10.53, 9.38], "N14": [7.04, 9.57, 5.29], "N15": [10.69, 0.41, 7.08], "N16": [4.58, 2.88, 9.33], "N17": [0.65, 8.8, 1.21], "N18": [1.11, 5.06, 3.79], "N19": [4.57, 0.67, 7.57], "N20": [6.7, 1.43, 5.86], "N21": [6.26, 9.37, 9.93], "N22": [10.74, 10.15, 3.73], "N23": [9.74, 8.45, 8.15], "N24": [2.72, 9.41, 2.91], "N25": [6.81, 4.29, 10.28], "N26": [9.08, 0.67, 4.9], "N27": [0.22, 2.04, 4.36], "N28": [8.83, 8.58, 10.92], "N29": [4.14, 2.86, 6.56], "N30": [2.09, 1.67, 8.58], "N31": [4.63, 4.91, 4.65], "N32": [6.81, 4.12, 2.55], "N33": [9.22, 5.74, 6.67], "N34": [9.28, 2.9, 6.58], "N35": [4.42, 7.42, 1.33], "N36": [1.86, 0.17, 0.3], "N37": [9.03, 4.03, 0.93], "N38": [4.16, 11.0, 5.42], "N39": [3.83, 0.69, 2.48], "N40": [4.1, 5.25, 10.42], "N41": [7.07, 0.14, 3.15], "N42": [5.15, 9.08, 3.41], "N43": [2.75, 3.19, 3.56], "N44": [4.99, 5.14, 7.8], "O45": [4.12, 9.87, 0.55], "O46": [9.26, 8.27, 5.68], "O47": [2.71, 5.19, 6.16], "O48": [7.08, 1.91, 0.96], "O49": [8.5, 10.62, 9.13], "O50": [2.2, 10.32, 7.25], "O51": [0.53, 4.55, 7.42], "O52": [0.39, 3.21, 2.02], "O53": [0.66, 7.03, 6.59], "O54": [3.16, 6.91, 3.8], "O55": [2.4, 3.08, 10.89], "O56": [7.64, 10.5, 0.95], "O57": [7.62, 6.35, 1.67], "O58": [9.33, 3.99, 8.99], "O59": [6.92, 3.19, 7.84], "O60": [5.27, 2.46, 3.88], "O61": [7.24, 6.82, 5.12], "O62": [8.61, 6.26, 9.69], "O63": [4.64, 9.01, 7.33], "O64": [10.91, 2.27, 10.65], "O65": [2.31, 8.95, 9.78], "O66": [3.49, 5.1, 2.18], "Si67": [10.14, 1.57, 5.9], "Si68": [4.92, 8.69, 10.79], "Si69": [10.18, 0.81, 3.57], "Si70": [3.12, 10.66, 1.51], "Si71": [9.83, 4.28, 7.47], "Si72": [10.1, 2.67, 1.21], "Si73": [4.06, 10.4, 3.85], "Si74": [8.49, 4.71, 10.17], "Si75": [4.24, 4.56, 6.29], "Si76": [7.34, 8.14, 6.09], "Si77": [5.95, 3.99, 4.05], "Si78": [0.45, 7.12, 0.78], "Si79": [3.76, 2.05, 8.1], "Si80": [3.02, 5.13, 3.75], "Si81": [7.46, 0.29, 4.84], "Si82": [9.49, 7.61, 9.65], "Si83": [1.08, 3.31, 3.5], "Si84": [1.27, 9.93, 10.63], "Si85": [4.96, 1.43, 6.0], "Si86": [6.85, 9.4, 3.58], "Si87": [3.91, 3.59, 10.72], "Si88": [3.82, 10.33, 7.02], "Si89": [7.53, 2.85, 6.39], "Si90": [4.01, 2.37, 2.79], "Si91": [1.83, 7.37, 9.63], "Si92": [4.12, 6.09, 8.93], "Si93": [8.19, 5.49, 5.26], "Si94": [9.91, 10.19, 8.44], "Si95": [7.82, 0.76, 1.75], "Si96": [9.74, 8.76, 4.12], "Si97": [0.96, 9.08, 2.88], "Si98": [5.79, 8.5, 8.45], "Si99": [8.3, 4.97, 2.28], "Si100": [5.88, 3.93, 8.82], "Si101": [3.5, 6.02, 0.91], "Si102": [1.57, 5.78, 7.13], "Si103": [6.31, 3.32, 1.07], "Si104": [1.55, 1.88, 10.25], "Si105": [3.93, 7.98, 2.88], "Si106": [10.0, 7.32, 6.88], "Si107": [7.79, 9.88, 10.4], "Si108": [1.26, 0.34, 7.84], "Si109": [10.73, 6.05, 3.49], "Pb110": [8.69, 7.56, 1.66]}}, "gap_in_hse06_ev": 4.78, "gap_in_r2scan_ev": 3.81, "levels": [{"charges": "+1/0", "above_valence_edge_in_hse06_ev": 0.23, "below_conduction_edge_in_hse06_ev": 4.54, "above_valence_edge_in_r2scan_ev": -0.29, "notes_on_hse06": ["Here a carrier lies mainly on the film's atoms beyond the defect's first neighbours at charge +1, in a trap that the film has anyway or that the defect made."]}, {"charges": "0/−1", "above_valence_edge_in_hse06_ev": 2.41, "below_conduction_edge_in_hse06_ev": 2.37, "above_valence_edge_in_r2scan_ev": 1.46, "notes_on_hse06": ["Here a carrier lies mainly on the film's atoms beyond the defect's first neighbours at charge −1, in a trap that the film has anyway or that the defect made."]}, {"charges": "−1/−2", "above_valence_edge_in_hse06_ev": 1.44, "below_conduction_edge_in_hse06_ev": 3.34, "above_valence_edge_in_r2scan_ev": 0.95, "notes_on_hse06": ["Here a carrier lies mainly on the film's atoms beyond the defect's first neighbours at charge −1, in a trap that the film has anyway or that the defect made."]}, {"charges": "0/−2", "above_valence_edge_in_hse06_ev": 1.92, "below_conduction_edge_in_hse06_ev": 2.86, "above_valence_edge_in_r2scan_ev": 1.2}], "vertical_levels": [{"from_charge": "0", "to_charge": "−1", "above_valence_edge_in_hse06_ev": 4.02, "below_conduction_edge_in_hse06_ev": 0.76}], "states_in_hse06": [{"charge": "+1", "unpaired_electrons": 1, "carriers": "some trapped elsewhere in the film", "lowest_of_the_charges_tried_at_fermi_levels": "below 0.23 eV", "formation_energy_in_r2scan_ev": 6.47, "correction_included_in_hse06_ev": 0.47, "bonds_of_the_added_Pb": "O at 2.01, N at 2.04, N at 2.05, N at 2.22 Å", "atoms_with_most_spin": [{"atom": "N1", "spin": 0.75, "from_the_added_atom_angstrom": 5.1, "bonds": "Si at 1.69, Si at 1.72 Å"}, {"atom": "N23", "spin": 0.11, "from_the_added_atom_angstrom": 4.5, "bonds": "Si at 1.72, Si at 1.72, Si at 1.83 Å"}], "other_minima": [{"uncorrected_energy_over_this_in_hse06_ev": 0.22, "unpaired_electrons": 1}], "unpaired_electrons_tried_in_either_method": [1], "starts": {"HSE06": 4, "r²SCAN": 15}, "largest_force_ev_per_angstrom": 0.014, "relaxed_positions_of_atoms_that_moved_over_0.15_angstrom": {"N2": [8.25, 8.7, 3.34], "N11": [10.35, 6.19, 1.83], "N14": [6.97, 9.66, 5.42], "N28": [8.87, 8.78, 10.56], "N32": [6.85, 3.94, 2.62], "O49": [8.43, 10.75, 8.96], "O57": [7.49, 6.12, 1.64], "Si86": [6.74, 9.47, 3.71], "Si107": [7.74, 10.02, 10.27], "Pb110": [8.74, 7.7, 1.61]}}, {"charge": "0", "unpaired_electrons": 0, "lowest_of_the_charges_tried_at_fermi_levels": "above 0.23 eV and below 1.92 eV", "formation_energy_in_r2scan_ev": 6.17, "bonds_of_the_added_Pb": "O at 2.02, N at 2.03, N at 2.05, N at 2.24 Å", "other_minima": [{"uncorrected_energy_over_this_in_hse06_ev": 0.37, "unpaired_electrons": 0}], "unpaired_electrons_tried_in_either_method": [0], "starts": {"HSE06": 2, "r²SCAN": 16}, "largest_force_ev_per_angstrom": 0.02, "relaxed_positions_of_atoms_that_moved_over_0.15_angstrom": {"N2": [8.26, 8.7, 3.3], "N10": [2.08, 6.55, 0.35], "N11": [10.36, 6.18, 1.83], "N28": [8.88, 8.77, 10.52], "N32": [6.86, 3.96, 2.6], "O49": [8.44, 10.74, 8.94], "O57": [7.52, 6.13, 1.62], "Si78": [0.53, 7.0, 0.73], "Si82": [9.55, 7.61, 9.52], "Si86": [6.75, 9.46, 3.7], "Si107": [7.74, 10.01, 10.24], "Pb110": [8.76, 7.72, 1.58]}}, {"charge": "−1", "unpaired_electrons": 1, "carriers": "some trapped elsewhere in the film", "formation_energy_in_r2scan_ev": 7.63, "correction_included_in_hse06_ev": 0.19, "bonds_of_the_added_Pb": "O at 2.06, N at 2.24, N at 2.28 Å", "atoms_with_most_spin": [{"atom": "N11", "spin": 0.69, "from_the_added_atom_angstrom": 4.2, "bonds": "Si at 1.66, Si at 1.70 Å"}, {"atom": "O57", "spin": 0.13, "from_the_added_atom_angstrom": 2.1, "bonds": "Si at 1.60, Pb at 2.06 Å"}], "other_minima": [{"uncorrected_energy_over_this_in_hse06_ev": 0.59, "unpaired_electrons": 1, "carriers": "on or beside the defect"}], "unpaired_electrons_tried_in_either_method": [1], "starts": {"HSE06": 3, "r²SCAN": 13}, "largest_force_ev_per_angstrom": 0.021, "relaxed_positions_of_atoms_that_moved_over_0.15_angstrom": {"N2": [8.11, 8.6, 3.19], "N6": [0.04, 7.64, 3.69], "N11": [10.89, 5.63, 1.92], "N14": [6.93, 9.63, 5.42], "N17": [0.52, 8.63, 1.21], "N18": [1.21, 4.88, 4.03], "N21": [6.09, 9.55, 9.8], "N22": [10.65, 10.02, 3.72], "N28": [8.71, 8.8, 10.56], "N32": [6.89, 4.44, 2.48], "N35": [4.26, 7.48, 1.31], "N36": [1.74, 0.07, 0.37], "N37": [9.07, 3.85, 0.91], "O48": [7.08, 2.01, 1.17], "O49": [8.4, 10.8, 8.86], "O52": [0.46, 3.01, 2.08], "O55": [2.5, 2.94, 10.94], "O56": [7.53, 10.66, 0.77], "O57": [8.79, 6.3, 1.5], "O60": [5.42, 2.55, 3.74], "Si78": [0.4, 6.92, 0.78], "Si83": [1.16, 3.17, 3.56], "Si84": [1.12, 9.85, 10.67], "Si86": [6.74, 9.42, 3.72], "Si96": [9.58, 8.63, 4.01], "Si97": [0.85, 8.97, 2.87], "Si99": [8.59, 4.91, 2.27], "Si107": [7.69, 10.07, 10.16], "Si109": [10.88, 5.86, 3.6], "Pb110": [7.25, 7.65, 1.31]}}, {"charge": "−2", "unpaired_electrons": 0, "carriers": "on or beside the defect", "lowest_of_the_charges_tried_at_fermi_levels": "above 1.92 eV", "formation_energy_in_r2scan_ev": 8.58, "correction_included_in_hse06_ev": 0.52, "bonds_of_the_added_Pb": "O at 2.10, N at 2.23, N at 2.29, Si at 2.95 Å", "unpaired_electrons_tried_in_either_method": [0, 2], "starts": {"HSE06": 1, "r²SCAN": 30}, "largest_force_ev_per_angstrom": 0.016, "relaxed_positions_of_atoms_that_moved_over_0.15_angstrom": {"N2": [8.16, 8.53, 3.17], "N10": [1.85, 6.4, 0.37], "N11": [10.42, 5.83, 1.92], "N17": [0.51, 8.64, 1.22], "N18": [1.18, 4.92, 3.95], "N21": [6.09, 9.56, 9.78], "N23": [9.83, 8.5, 8.03], "N28": [8.69, 8.78, 10.53], "N32": [6.93, 4.37, 2.53], "N35": [4.19, 7.48, 1.28], "N36": [1.76, 0.04, 0.35], "N37": [9.11, 3.77, 0.88], "O48": [7.06, 2.0, 1.13], "O49": [8.43, 10.8, 8.85], "O52": [0.47, 3.03, 2.04], "O55": [2.52, 2.91, 10.95], "O56": [7.56, 10.66, 0.74], "O57": [8.15, 5.87, 0.89], "O62": [8.6, 6.29, 9.34], "Si72": [10.17, 2.51, 1.19], "Si74": [8.52, 4.9, 10.28], "Si78": [0.29, 6.91, 0.79], "Si82": [9.39, 7.69, 9.51], "Si84": [1.13, 9.82, 10.66], "Si96": [9.62, 8.63, 4.01], "Si99": [8.77, 4.98, 2.15], "Si103": [6.41, 3.46, 1.12], "Si107": [7.69, 10.07, 10.13], "Si109": [10.82, 5.9, 3.56], "Pb110": [7.18, 7.69, 1.27]}}]}